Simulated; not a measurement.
{"formula": "NaIn(AsO4)F", "space_group": "C2/c", "property": "elastic stiffness", "method": {"name": "r²SCAN, from the stresses under small strains with the atoms relaxed, at 0 K", "program": "dft", "known_error": "In our tests of r²SCAN on semiconductors and insulators without moments, the bulk modulus was typically 6% from the measured one (167 crystals), and the shear modulus 4%, mostly too high (57)."}, "notes": ["The remaining notes are on the crystal's structure and ground state.", "The gap in r²SCAN is typically 20 to 30% too narrow, by our tests."], "caution": "Some of these results are doubtful; see the notes after them.", "values": {"bulk_modulus_GPa": null, "shear_modulus_GPa": null, "young_modulus_GPa": null, "poisson_ratio": null, "elastically_stable": null, "elastic_constants_GPa": null, "density_g_per_cm3": 4.58}, "structure": {"cell": {"a": 6.9, "b": 8.952, "c": 7.708, "beta": 115.66}, "sites": [["Na", "4e", 0, 0.3414, 0.25], ["In", "4a", 0, 0, 0], ["As", "4e", 0, 0.6859, 0.25], ["O", "8f", 0.1203, 0.2078, 0.6427], ["O", "8f", 0.1776, 0.4302, 0.9157], ["F", "4e", 0, 0.0952, 0.25]], "relaxed_in": "r²SCAN", "starting_structure": "a calculated one from the Open Quantum Materials Database"}, "ground_state": {"method": "r²SCAN", "program": "dft", "energy_above_hull_meV_per_atom": 0, "magnetic_order": "none"}, "notes_on_the_results": {"notes": ["A strain of about 1% moves atoms by up to 0.34 Å, too far for the stresses to be taken as linear in it, so there are no reliable elastic constants. The crystal is very soft along that motion, or unstable. Atoms of the site Na move furthest, one of them roughly along c, under the strain ε₅ = −1.5%, ε₆ = +1.5% (x along a and y in the plane of a and b).", "A linear fit to the stresses all the same gives, in GPa, C₁₁ = 106, C₁₂ = 51.0, C₁₃ = 43.3, C₂₂ = 177, C₂₃ = 48.5, C₃₃ = 99.4, C₄₄ = −3.1, C₅₅ = 47.5, C₆₆ = 11.1, C₁₅ = 22.0, C₂₅ = 0.9, C₃₅ = −4.0, C₄₆ = −21.3 (atoms relaxed under strains of about 1%, x along a and y in the plane of a and b). By those the crystal would be mechanically unstable, but such a fit can't show that it is. These numbers may be far off, and don't count as results."]}, "run_times": {"this_property": ["r²SCAN relaxation in a fixed cell for the elastic constants, 8 runs (16 atoms, 100 k-points): from 12 s (5 steps) to 55 s (8 steps) on 16 vCPUs (Intel Xeon), summing to 3.7 min."]}}